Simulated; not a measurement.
{"formula": "Ba2MnNbO6", "space_group": "I4/mmm", "property": "electric field gradients and quadrupole couplings", "method": {"name": "r²SCAN+U (U = 1.7 eV on Mn)", "program": "dft", "known_error": "In our tests on 74 crystals, none a known magnet or with a U, 83 quadrupole couplings lay typically 10% from the measured ones, but small ones can be far off, and in four salts with nearly degenerate d orbitals Fe's Mössbauer splittings were mostly 1.6 to 3 times too large."}, "notes": ["The gradients are for atoms at rest. Vzz is the tensor's principal value of largest size. A coupling is the size of eQVzz/h, for the isotope's tabulated quadrupole moment Q (Stone, IAEA, INDC(NDS)-0833, 2021). A site's number counts its element's sites in the structure's order.", "The gradients are those of the magnetic state, whose order, uneven filling of the orbitals or slight distortion can give a site a gradient or an asymmetry that the structure's symmetry forbids. Where it makes a site's atoms differ, the largest is given. An NQR line leaves out the hyperfine field of that order, which would split it.", "The remaining notes are on the crystal's structure and ground state.", "In our tests on oxides, the gap in r²SCAN with a U missed measured ones by 0.5 eV on average, and was about as often too wide as too narrow.", "r²SCAN+U can choose the wrong magnetic order, or give one to a crystal that really has none.", "With a U, an order of the d orbitals can distort a crystal far more than it really does."], "caution": "The crystal's structure or ground state is in some doubt; see the notes after the results.", "structure": {"cell": {"a": 5.599, "c": 8.59}, "sites": [["Ba", "4d", 0, 0.5, 0.25], ["Mn", "2a", 0, 0, 0], ["Nb", "2b", 0, 0, 0.5], ["O", "4e", 0, 0, 0.2709], ["O", "8h", 0.2457, 0.2457, 0]], "relaxed_in": "r²SCAN+U (U = 1.7 eV on Mn)", "starting_structure": "a calculated one from the Materials Project"}, "values": {"sites": {"Ba": {"Vzz_1e21_V_per_m2": 1.19, "asymmetry": 0.0, "isotope": "137Ba", "quadrupole_coupling_size_MHz": 6.78, "highest_NQR_line_MHz": 3.39}, "Mn": {"Vzz_1e21_V_per_m2": -1.8, "asymmetry": 0.01, "isotope": "55Mn", "quadrupole_coupling_size_MHz": 14.3, "highest_NQR_line_MHz": 4.3}, "Nb": {"Vzz_1e21_V_per_m2": -9.73, "asymmetry": 0.0, "Vzz_axis": "along c (towards a neighbouring O)", "isotope": "93Nb", "quadrupole_coupling_size_MHz": 75.3, "highest_NQR_line_MHz": 12.5}, "O1": {"Vzz_1e21_V_per_m2": 0.63, "asymmetry": 0.02, "isotope": "17O", "quadrupole_coupling_size_MHz": 0.387, "highest_NQR_line_MHz": 0.116}, "O2": {"Vzz_1e21_V_per_m2": 5.43, "asymmetry": 0.11, "isotope": "17O", "quadrupole_coupling_size_MHz": 3.36, "highest_NQR_line_MHz": 1.01}}}, "ground_state": {"method": "r²SCAN+U", "program": "dft", "energy_above_hull_meV_per_atom": 1, "magnetic_order": "antiferromagnetic"}, "notes_on_the_results": {"notes": ["By Löwdin's projections, Nb's d orbitals hold 3.10 electrons, and dxy + dx²−y² − (dxz + dyz)/2 − dz² is −0.06, with z along the axis of Vzz. These counts move charge from anions to cations, so they compare only between sites with like neighbours, and to about 0.03 electron. A positive imbalance makes Vzz more positive, but uneven p orbitals, which aren't counted, often outweigh it.", "The remaining notes are on the crystal's structure and ground state.", "The crystal's relaxation began in space group Fm-3m with 10 atoms in the primitive cell, and didn't keep that symmetry.", "The electrons with a U may settle in several states, and this is the lowest that a search found in this cell."]}, "run_times": {"this_property": ["r²SCAN+U single point with electric field gradients (20 atoms, 192 k-points, spin-polarised): 31 s on 16 vCPUs (AMD EPYC).", "r²SCAN+U single point (20 atoms, 192 k-points, spin-polarised): 1.8 min on 16 vCPUs (Intel Xeon).", "Together these used 36 vCPU-minutes."]}}